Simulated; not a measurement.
{"material": "amorphous Zn₅₆In₄₄ oxide", "nominal_atomic_percent": {"In": 19.82, "O": 54.95, "Zn": 25.23}, "how_its_cells_were_made": "The learned potential PET-MAD-S 1.6 cooled 6 melts of about 101 atoms (starting temperature 2900 to 3400 K) at 63 to 75 K/ps, with its pressure corrected to DFT's, to 45% of their starting temperature, and then to 300 K in a few ps. VASP, in r²SCAN+rVV10 without spin, then relaxed each glass's atoms and volume at 0 K. Springs kept the hot anions from pairing. So fast a quench leaves more disorder than a real glass has, and the composition may really crystallise or unmix.", "cell": "Number 5 of 6. One cell's values scatter about the glass's.", "atoms_in_the_cell": {"In": 20, "O": 55, "Zn": 25}, "structure": {"method": "A learned potential's quench, last relaxed in r²SCAN+rVV10 by our DFT code.", "cubic_cell_side_angstrom": 10.918, "positions_angstrom": {"In": [[4.78, 1.25, 1.07], [5.22, 10.86, 4.3], [7.2, 10.05, 10.74], [10.64, 2.48, 3.54], [9.75, 7.57, 9.69], [6.04, 7.1, 8.65], [5.82, 4.59, 6.55], [0.97, 7.61, 1.52], [1.89, 9.7, 10.6], [6.52, 10.74, 7.25], [2.9, 3.09, 3.75], [0.43, 7.92, 5.81], [8.47, 8.68, 6.38], [7.93, 4.74, 9.43], [3.63, 4.06, 8.94], [10.24, 10.54, 8.48], [8.15, 5.34, 4.44], [8.51, 2.37, 6.9], [9.67, 5.25, 1.54], [4.68, 8.37, 1.85]], "O": [[7.57, 6.78, 10.01], [0.63, 5.84, 5.85], [5.07, 6.05, 1.58], [7.9, 4.43, 0.63], [10.17, 8.52, 7.77], [8.92, 6.77, 5.75], [0.64, 7.79, 3.62], [4.77, 2.79, 10.31], [9.81, 7.27, 0.89], [8.14, 2.64, 9.33], [0.67, 0.47, 3.75], [9.99, 9.42, 5.19], [1.39, 3.1, 5.21], [9.56, 1.62, 1.74], [5.88, 4.93, 8.69], [4.51, 10.46, 2.41], [8.96, 9.94, 2.3], [5.88, 10.92, 9.33], [0.74, 0.41, 7.02], [1.5, 2.66, 2.26], [5.25, 6.69, 6.63], [1.81, 2.93, 8.72], [10.6, 3.84, 0.1], [6.06, 4.68, 4.4], [6.31, 1.98, 7.24], [0.96, 7.83, 10.1], [2.72, 10.61, 8.9], [4.54, 3.03, 2.22], [6.78, 1.25, 3.85], [9.13, 9.69, 10.18], [7.96, 6.44, 2.67], [6.67, 9.61, 5.35], [7.04, 8.77, 7.93], [9.37, 1.84, 5.05], [8.62, 0.24, 7.32], [4.17, 7.92, 9.04], [0.34, 0.39, 10.1], [0.91, 5.57, 1.97], [7.91, 4.37, 6.45], [3.96, 3.65, 6.86], [0.76, 9.79, 1.49], [2.62, 5.72, 8.06], [2.98, 5.14, 4.25], [2.31, 8.55, 6.36], [2.96, 8.13, 0.75], [6.58, 8.5, 1.02], [9.78, 5.62, 8.8], [6.86, 0.94, 0.81], [4.41, 10.78, 6.52], [2.82, 0.68, 0.53], [4.27, 1.83, 4.61], [2.9, 4.93, 10.76], [9.78, 4.42, 3.49], [4.67, 7.76, 3.8], [10.31, 3.35, 7.44]], "Zn": [[4.39, 1.82, 6.54], [2.01, 1.42, 9.81], [3.36, 7.27, 7.22], [9.89, 5.29, 6.84], [5.88, 2.88, 3.71], [10.68, 9.62, 3.32], [8.4, 8.18, 2.09], [2.28, 4.78, 6.2], [2.62, 6.75, 9.95], [10.09, 10.8, 0.77], [5.6, 8.03, 5.37], [6.28, 2.06, 9.35], [6.89, 6.24, 0.98], [8.86, 2.63, 0.29], [4.54, 4.38, 0.81], [8.01, 0.73, 2.58], [2.44, 10.35, 6.95], [4.63, 5.84, 3.51], [0.98, 2.36, 6.92], [4.4, 9.8, 8.98], [10.46, 0.35, 5.46], [0.05, 3.94, 9.16], [1.72, 0.6, 2.15], [1.48, 4.04, 0.87], [0.98, 5.74, 3.9]]}}, "density": {"method": "The volume that VASP's r²SCAN+rVV10 gave after the learned potential's quench.", "known_error": "It was 4% from the measured density (root mean square) in 45 oxide glasses and dense films.", "g_per_cm3": 6.14}, "thermal_conductivity": {"method": "Calculated by the harmonic theory of Allen and Feldman, in r²SCAN+rVV10 without spin, by our plane-wave PAW DFT code. That relaxed the cell's atoms again at its volume, to 0.003 eV/Å, and found its force constants by perturbation theory, at 500 eV and Γ. They were interpolated to 4×4×4 wavevectors, with the long-ranged forces of the Born charges. A mode's diffusivity sums its couplings to the others by the heat flux, and we gave that sum's delta function a Gaussian's standard deviation of 0.91 meV, which is four spacings of the lower half of the modes. The modes have Bose–Einstein statistics, and the structure is frozen at every temperature. Anharmonicity, the long free paths of sound waves, any electrons' heat and a film's interfaces are left out.", "known_error": "It usually reads low, and it failed its check on films. For about 55 bulk oxide glasses at room temperature, it gave a median 0.8 of the measured value, and 0.65 to 1.1 for eight in ten. About a quarter of those were measured as diffusivities, which we multiplied by our own heat capacities. For 19 oxide and nitride films the median was 0.8 too, but that range was 0.5 to 1.6, and it predicted the changes between one laboratory's films no better than assuming none. In–Zn and In–Ga–Zn oxides read 0.45 to 0.75, and no oxide of Hf or Zr could be checked. Other temperatures are nearly unchecked, and the cold values can be much lower still, as Si₃N₄'s was at 100 K.", "at_300_k_w_per_m_k": 0.755, "along_x_y_and_z_at_300_k_w_per_m_k": [0.71, 0.79, 0.765], "by_temperature_w_per_m_k": {"100 K": 0.447, "150 K": 0.576, "200 K": 0.661, "250 K": 0.717, "300 K": 0.755, "400 K": 0.799, "500 K": 0.823, "600 K": 0.837}}, "dielectric_response": {"method": "Perturbation theory in r²SCAN+rVV10 by our DFT code, on a shifted 2×2×2 mesh, with the ions' part from the harmonic modes at Γ. One soft mode can dominate that part in a cell.", "known_error": "These weren't themselves checked against measurements. In 356 oxide cells both constants were a median 2% above those of a method in VASP, whose static constant erred by about 25% against measured oxides. That one was 1.6 to 1.8 times too high for five of nine films with much La or Zr, and only 0.4 to 0.6 of the four highest measured constants, those of Nb₂O₅, SrTa₂O₆, LaLuO₃ and a bismuth borate.", "electronic_dielectric_constant": 4.48, "static_dielectric_constant": 13.8, "mean_born_charges_e": {"In": 3.17, "O": -2.11, "Zn": 2.1}}, "run_times": ["r²SCAN+rVV10 relaxation, perturbation theory with a field and Allen–Feldman sums in our DFT code (100 atoms): 775 s on 16 vCPUs (AMD EPYC)."]}